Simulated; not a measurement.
{"formula": "ZnGa3Sn", "space_group": "P2_1/m", "property": "electric field gradients and quadrupole couplings", "method": {"name": "r²SCAN", "program": "dft", "known_error": "In our tests on 74 crystals, 83 quadrupole couplings of various elements lay typically 10% from the measured ones, and within 25% four times in five, though small ones can be far off."}, "notes": ["The gradients are for atoms at rest. Vzz is the tensor's principal value of largest size. A coupling is the size of eQVzz/h, for the isotope's tabulated quadrupole moment Q (Stone, IAEA, INDC(NDS)-0833, 2021). A site's number counts its element's sites in the structure's order.", "Spin–orbit coupling is left out, which can move the gradients at and beside Sn. In our tests it moved some heavy elements' by next to nothing, and Bi's in Bi₂Se₃ by over half.", "The remaining notes are on the crystal's structure and ground state.", "r²SCAN puts grey tin, the reference for Sn, about 0.1 eV per atom too far below white tin, the metal (against the real difference in Mehl et al., arXiv:2010.07168). So a metal's formation energy can be about 0.1 eV too high for each Sn atom, as our fit to measured intermetallics also finds, with a wide scatter. That changes its energy above the hull only where elemental Sn is a competing phase."], "caution": "Some of these results are doubtful; see the notes after them.", "values": {"sites": {"Zn": {"Vzz_1e21_V_per_m2": 3.9, "asymmetry": 0.57, "isotope": "67Zn", "quadrupole_coupling_size_MHz": 11.5, "highest_NQR_line_MHz": 3.27}, "Ga1": {"Vzz_1e21_V_per_m2": -6.13, "asymmetry": 0.04, "Vzz_axis": "along its bonds to Ga and Sn", "isotope": "69Ga", "quadrupole_coupling_size_MHz": 25.4, "highest_NQR_line_MHz": 12.7}, "Ga2": {"Vzz_1e21_V_per_m2": -1.69, "asymmetry": 1.0, "isotope": "69Ga", "quadrupole_coupling_size_MHz": 7.0, "highest_NQR_line_MHz": 4.04}, "Ga3": {"Vzz_1e21_V_per_m2": -3.41, "asymmetry": 0.35, "Vzz_axis": "at 26° to its shortest bond (to Ga)", "isotope": "69Ga", "quadrupole_coupling_size_MHz": 14.1, "highest_NQR_line_MHz": 7.2}, "Sn": {"Vzz_1e21_V_per_m2": -7.62, "asymmetry": 0.59}}}, "structure": {"cell": {"a": 6.653, "b": 5.373, "c": 6.428, "beta": 119.72}, "sites": [["Zn", "2a", 0, 0, 0], ["Ga", "2e", 0.2455, 0.25, 0.4516], ["Ga", "2e", 0.2982, 0.25, 0.9072], ["Ga", "2e", 0.6839, 0.25, 0.6409], ["Sn", "2e", 0.7614, 0.25, 0.258]], "relaxed_in": "r²SCAN", "starting_structure": "a calculated one from the Alexandria database"}, "ground_state": {"method": "r²SCAN", "program": "dft", "energy_above_hull_meV_per_atom": 103, "magnetic_order": "none"}, "notes_on_the_results": {"notes": ["By Löwdin's projections, Ga1's p orbital along the axis of Vzz holds 0.77 electrons, and the two across it 0.67 each on average; Ga2's p orbital along the axis of Vzz holds 0.70 electrons, and the two across it 0.68 each on average; Ga3's p orbital along the axis of Vzz holds 0.82 electrons, and the two across it 0.67 each on average. These counts move charge from anions to cations, so they compare only between sites with like neighbours, and to about 0.03 electron. In our tests an imbalance of under 0.2 electron followed the gradient poorly.", "At Zn and Sn, a coarser mesh of k-points may change the gradient by up to a quarter, or by 0.04 × 10²¹ V/m² where it is small.", "Where the asymmetry is near 1, Vzz's sign and axis say little.", "The remaining notes are on the crystal's structure and ground state.", "The crystal's relaxation moved far from the starting structure."]}, "run_times": {"this_property": ["r²SCAN single point with electric field gradients, 2 runs (10 atoms): 27 s (960 k-points) and 41 s (2,048 k-points) on 16 vCPUs (AMD EPYC).", "r²SCAN single point (10 atoms, 504 k-points): 21 s on 16 vCPUs (AMD EPYC).", "Together these used 24 vCPU-minutes."]}}